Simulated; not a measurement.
{"material": "amorphous SiO₂/largely crystalline HfO₂ with an oxide layer of 50% Dy and 50% Ra", "family": "dipole layers between amorphous silica and largely crystalline hafnia", "design": {"dopant": "Dy", "codopant": "Ra", "share": 50}, "added_cations_1e14_per_cm2": {"Dy": 3.63, "Ra": 3.63}, "method": "Learned potentials made this structure. NEP89 quenched the two films, and PET-MAD relaxed them, and then, with every mass set to 25 u, melted the middle of the stack at 5000 K, held it at 3200 K for 4.5 ps, cooled it to 1400 K in 9 ps and then to 100 K, and relaxed it. r²SCAN in our DFT code at 500 eV (PAW, Γ point, dipole correction) then relaxed it for up to 12 steps, towards 0.12 eV/Å. Atoms tagged 0 stayed where the potentials put them, and those tagged 2 moved as one body. The undoped stacks' and crystalline oxides' values were calculated beforehand in our DFT code, with the same PAW files. A threshold shift is the vacuum step of a blank, which is the same stack with a layer of HfO₂, less this stack's. The learned potential is poor for open 4f shells, so it melted Y in place of Dy, and only the DFT relaxation tells the two apart. There Dy is trivalent, with its 4f electrons held in the core, so their levels are left out of the gap.", "check_against_measurements": "This method missed its check: for six elements, differences between mean shifts were 0.32 V off, where 0.25 was allowed and predicting no change gives 0.44. That supports a large change's direction, and not its size. The other quantities are unchecked. Measured with Dy alone, in other stacks: about −0.25 V from a 1 nm cap, of which an unknown share reached the interface (Van Elshocht et al., Journal of Vacuum Science and Technology B 27, 209, 2009). No measured shift was compared for Ra.", "limits": "There is no silicon channel, gate metal or fixed charge, and the layer was put at the interface by hand. The potentials have no explicit long-range electrostatics. PET-MAD's energies favour large dipoles more than r²SCAN's do, so it probably exaggerates differences between layers. The slab's free faces can set its gap. The melt's height is fixed by an assumed volume for each oxide, which the added thickness mostly repeats.", "note": "This is one small glass. Its step scatters from glass to glass by 0.6 to 1.2 V, depending on the layer, so only the mean of many is a prediction. A state's shares are as our DFT code divides it among the atoms, and another division would give other shares.", "caution": "Some of these results are doubtful; see the notes after them.", "zero_of_the_shifts": "The blank only adds HfO₂ to HfO₂, which should shift nothing, yet its vacuum step lies 0.26 ± 0.05 V from that of the stack with no layer, for an unknown cause. So the zero of these shifts is unsure by about that much, and those from the blank were mostly more negative than the measured ones.", "threshold_shift_of_all_cells_V": {"mean": -0.805, "standard_error": 0.084, "cells": 126, "mean_from_the_stack_with_no_layer": -0.534}, "r2SCAN": {"vacuum_step_hafnia_less_silica_eV": -1.163, "slab_gap_eV": 3.129, "highest_filled_state_shares": {"O": 0.93, "Si": 0.0, "Hf": 0.0, "Dy": 0.03, "Ra": 0.03}, "lowest_empty_state_shares": {"O": 0.4, "Si": 0.0, "Hf": 0.54, "Dy": 0.01, "Ra": 0.06}, "threshold_shift_V": -0.482, "largest_force_left_eV_per_angstrom": 0.083, "dopants": {"Dy": {"effective_coordination_number": 4.95, "oxygen_bond_angstrom": 2.229, "share_of_its_oxygens_on_Si": 0.47, "share_of_its_oxygens_on_Hf": 0.63}, "Ra": {"effective_coordination_number": 6.08, "oxygen_bond_angstrom": 2.834, "share_of_its_oxygens_on_Si": 0.14, "share_of_its_oxygens_on_Hf": 0.82}}, "Si_O_Si_bridges": 43, "oxygens_on_one_Si": 10, "O_O_bonds": 0}, "structure_from_the_learned_potentials": {"cell_angstrom": [10.5, 10.5, 30.0], "elements": "O O O O O O Si Si Si O O O Si O Si Si Si Si O O O O O Si O O O Si O O Si O O O Si O O O Si O O Si O O O O O Si Si O Si O O O O O Si O O Si O Si O Si Si Si O O Si O O O O Hf Hf O Hf Hf O O Hf O O O Hf O O O O O O O Hf O Hf O O O O O Hf Hf O O O Hf Hf Hf O Hf O Hf O O O Hf O Hf O O O O O Hf O O O O O Hf O O Hf O Hf O O O Hf O O Hf Hf O Dy O Ra O Dy Dy Ra O O Ra O O O O O O Ra Dy", "tags": "110011000000110100011000011101011011011011000001000010111000010101010111122221121222212121222121212221222112111121121212212111122212111111112212111111111111111111", "positions_angstrom": [[2.602, 7.899, 13.206], [3.38, 5.057, 10.748], [2.245, 6.961, 6.126], [9.739, 0.756, 5.34], [0.679, 1.278, 11.134], [6.341, 10.153, 10.575], [4.377, 3.445, 6.908], [8.325, 4.834, 6.688], [2.793, 5.748, 7.055], [3.972, 4.904, 6.275], [1.731, 2.239, 8.978], [9.006, 8.667, 5.667], [5.557, 10.044, 13.492], [5.349, 0.189, 14.964], [6.05, 4.673, 8.916], [7.468, 0.24, 11.518], [5.438, 9.182, 6.744], [8.047, 7.608, 6.465], [8.058, 1.578, 7.11], [10.364, 6.002, 12.714], [3.952, 7.566, 10.937], [2.16, 9.079, 7.877], [0.265, 2.458, 6.916], [9.608, 6.411, 8.699], [4.755, 3.789, 8.468], [6.989, 3.851, 9.94], [2.088, 4.621, 13.072], [0.006, 10.194, 11.277], [3.973, 8.956, 6.069], [8.841, 4.015, 11.831], [6.451, 1.424, 6.988], [7.503, 1.857, 11.548], [4.413, 5.929, 13.017], [10.213, 9.863, 7.547], [10.049, 5.074, 11.475], [9.352, 2.525, 9.702], [1.187, 9.284, 5.469], [5.57, 6.033, 9.599], [3.552, 4.688, 12.34], [9.506, 5.06, 7.801], [9.51, 6.005, 10.244], [1.761, 4.472, 14.652], [5.422, 9.258, 8.387], [1.712, 4.614, 7.526], [3.032, 2.526, 6.794], [6.487, 8.022, 6.338], [5.645, 2.652, 6.276], [3.991, 6.337, 9.875], [9.346, 2.083, 6.25], [3.34, 6.514, 8.367], [2.411, 8.58, 6.341], [6.914, 4.845, 7.535], [7.127, 10.268, 13.036], [8.411, 7.38, 8.073], [0.667, 9.434, 10.031], [8.921, 10.278, 11.021], [0.437, 2.55, 10.079], [0.404, 7.352, 8.47], [8.251, 6.157, 5.751], [1.647, 2.975, 7.549], [6.047, 0.08, 6.184], [4.002, 7.531, 12.601], [5.942, 1.275, 8.521], [8.141, 3.071, 10.71], [10.173, 9.781, 5.926], [5.32, 0.026, 9.369], [8.738, 3.546, 5.766], [3.889, 0.394, 9.922], [0.667, 8.96, 8.491], [4.155, 3.198, 12.58], [3.105, 3.632, 15.241], [4.527, 0.565, 12.739], [0.251, 9.638, 12.744], [2.092, 4.57, 23.128], [9.089, 4.564, 23.134], [0.34, 0.428, 22.836], [0.346, 7.153, 24.229], [9.867, 1.216, 18.399], [3.322, 1.063, 16.35], [7.344, 5.679, 22.849], [7.525, 3.434, 20.377], [7.344, 0.43, 22.843], [5.595, 6.01, 24.66], [0.325, 3.15, 22.645], [3.842, 1.9, 24.229], [8.925, 9.37, 20.952], [2.09, 0.76, 24.646], [10.483, 1.01, 20.292], [5.589, 3.198, 24.614], [2.537, 2.399, 19.878], [2.101, 8.453, 24.592], [3.86, 8.402, 22.641], [0.337, 1.902, 24.228], [0.287, 7.0, 17.964], [3.85, 7.155, 24.229], [1.846, 7.605, 20.372], [9.096, 8.451, 24.606], [4.197, 6.379, 16.823], [2.096, 6.014, 24.652], [2.084, 3.2, 24.595], [5.596, 9.815, 23.125], [0.658, 2.914, 20.587], [9.092, 0.755, 24.654], [3.845, 0.43, 22.834], [5.6, 8.452, 24.604], [7.709, 7.669, 20.318], [2.332, 6.956, 17.025], [5.595, 4.564, 23.137], [5.569, 7.67, 20.146], [4.068, 1.378, 20.726], [0.176, 3.239, 18.658], [3.768, 1.649, 14.479], [5.587, 0.755, 24.652], [5.243, 10.173, 21.022], [8.064, 8.084, 18.433], [7.34, 1.901, 24.236], [8.142, 2.31, 18.848], [9.091, 9.814, 23.127], [5.188, 8.49, 13.195], [9.099, 6.008, 24.658], [3.85, 3.151, 22.648], [2.246, 10.03, 21.054], [3.848, 5.677, 22.844], [2.325, 10.171, 17.462], [7.094, 5.259, 19.907], [5.572, 2.639, 20.429], [1.586, 8.808, 16.162], [9.083, 3.198, 24.612], [7.338, 3.148, 22.651], [2.094, 9.819, 23.121], [1.755, 4.67, 20.971], [0.342, 5.676, 22.843], [3.919, 8.826, 20.183], [9.571, 6.883, 20.439], [0.771, 6.09, 19.809], [8.961, 0.054, 16.995], [9.335, 4.03, 20.996], [3.827, 0.208, 19.022], [0.398, 9.215, 20.551], [4.462, 3.493, 17.599], [0.34, 8.401, 22.643], [7.348, 7.155, 24.236], [9.603, 8.572, 17.251], [7.35, 8.4, 22.646], [3.078, 1.503, 11.447], [1.648, 5.977, 15.297], [4.45, 5.223, 19.562], [0.966, 1.262, 17.167], [2.304, 3.065, 17.568], [0.613, 7.673, 13.906], [6.157, 1.306, 17.333], [2.068, 5.293, 18.249], [3.161, 8.425, 18.276], [9.079, 4.954, 16.607], [0.456, 9.67, 18.572], [0.682, 3.986, 10.808], [6.908, 3.745, 15.965], [0.488, 3.64, 15.181], [9.48, 7.721, 15.515], [2.147, 1.34, 13.576], [10.152, 1.176, 14.533], [5.039, 4.692, 15.885]]}, "structure_after_r2SCAN": {"cell_angstrom": [10.5, 10.5, 30.0], "elements": "O O O O O O Si Si Si O O O Si O Si Si Si Si O O O O O Si O O O Si O O Si O O O Si O O O Si O O Si O O O O O Si Si O Si O O O O O Si O O Si O Si O Si Si Si O O Si O O O O Hf Hf O Hf Hf O O Hf O O O Hf O O O O O O O Hf O Hf O O O O O Hf Hf O O O Hf Hf Hf O Hf O Hf O O O Hf O Hf O O O O O Hf O O O O O Hf O O Hf O Hf O O O Hf O O Hf Hf O Dy O Ra O Dy Dy Ra O O Ra O O O O O O Ra Dy", "tags": "110011000000110100011000011101011011011011000001000010111000010101010111122221121222212121222121212221222112111121121212212111122212111111112212111111111111111111", "positions_angstrom": [[2.721, 8.05, 13.118], [3.471, 5.115, 10.695], [2.245, 6.961, 6.126], [9.739, 0.756, 5.34], [0.719, 1.335, 11.14], [6.411, 10.146, 10.531], [4.377, 3.445, 6.908], [8.325, 4.834, 6.688], [2.793, 5.748, 7.055], [3.972, 4.904, 6.275], [1.731, 2.239, 8.978], [9.006, 8.667, 5.667], [5.7, 10.138, 13.421], [5.512, 0.312, 14.873], [6.05, 4.673, 8.916], [7.548, 0.265, 11.449], [5.438, 9.182, 6.744], [8.047, 7.608, 6.465], [8.058, 1.578, 7.11], [10.44, 6.072, 12.665], [4.048, 7.642, 10.872], [2.16, 9.079, 7.877], [0.265, 2.458, 6.916], [9.608, 6.411, 8.699], [4.755, 3.789, 8.468], [6.996, 3.887, 9.95], [2.187, 4.742, 12.968], [0.054, 10.258, 11.231], [3.973, 8.956, 6.069], [8.88, 4.053, 11.824], [6.451, 1.424, 6.988], [7.529, 1.881, 11.486], [4.514, 6.035, 12.952], [10.213, 9.863, 7.547], [10.087, 5.113, 11.468], [9.384, 2.588, 9.682], [1.187, 9.284, 5.469], [5.617, 6.077, 9.53], [3.658, 4.787, 12.285], [9.506, 5.06, 7.801], [9.504, 6.014, 10.234], [1.938, 4.66, 14.573], [5.422, 9.258, 8.387], [1.712, 4.614, 7.526], [3.032, 2.526, 6.794], [6.487, 8.022, 6.338], [5.645, 2.652, 6.276], [4.053, 6.4, 9.838], [9.346, 2.083, 6.25], [3.34, 6.514, 8.367], [2.411, 8.58, 6.341], [6.914, 4.845, 7.535], [7.28, 10.276, 12.967], [8.411, 7.38, 8.073], [0.725, 9.462, 10.013], [8.99, 10.345, 10.883], [0.459, 2.591, 10.085], [0.404, 7.352, 8.47], [8.251, 6.157, 5.751], [1.647, 2.975, 7.549], [6.047, 0.08, 6.184], [4.114, 7.639, 12.536], [5.942, 1.275, 8.521], [8.172, 3.118, 10.703], [10.173, 9.781, 5.926], [5.342, 0.019, 9.378], [8.738, 3.546, 5.766], [3.908, 0.382, 9.924], [0.667, 8.96, 8.491], [4.28, 3.305, 12.516], [3.328, 3.864, 15.086], [4.741, 0.696, 12.615], [0.29, 9.708, 12.688], [2.491, 5.012, 22.919], [9.488, 5.006, 22.925], [0.739, 0.871, 22.627], [0.744, 7.596, 24.02], [10.206, 1.556, 18.257], [3.635, 1.391, 16.259], [7.742, 6.121, 22.64], [7.944, 3.846, 20.16], [7.742, 0.872, 22.634], [5.993, 6.452, 24.451], [0.723, 3.593, 22.436], [4.24, 2.343, 24.02], [9.285, 9.81, 20.752], [2.489, 1.203, 24.437], [10.849, 1.406, 20.12], [5.988, 3.64, 24.404], [2.94, 2.743, 19.68], [2.499, 8.896, 24.383], [4.258, 8.845, 22.432], [0.735, 2.344, 24.019], [0.597, 7.288, 17.791], [4.249, 7.598, 24.019], [2.268, 7.866, 20.189], [9.495, 8.893, 24.397], [4.501, 6.73, 16.473], [2.495, 6.456, 24.443], [2.483, 3.642, 24.386], [5.994, 10.258, 22.915], [1.072, 3.261, 20.392], [9.491, 1.198, 24.445], [4.244, 0.872, 22.625], [5.999, 8.894, 24.395], [8.04, 8.01, 20.152], [2.663, 7.257, 16.81], [5.994, 5.007, 22.928], [5.936, 8.037, 20.006], [4.494, 1.744, 20.487], [0.563, 3.6, 18.501], [4.018, 1.83, 14.357], [5.986, 1.198, 24.443], [5.627, 10.546, 20.835], [8.385, 8.382, 18.283], [7.738, 2.344, 24.027], [8.527, 2.749, 18.614], [9.49, 10.257, 22.918], [5.306, 8.588, 13.118], [9.497, 6.45, 24.449], [4.248, 3.593, 22.439], [2.589, 10.328, 20.852], [4.246, 6.12, 22.635], [2.63, 10.458, 17.312], [7.518, 5.694, 19.756], [6.0, 2.999, 20.178], [1.85, 9.118, 16.017], [9.482, 3.641, 24.403], [7.736, 3.591, 22.442], [2.492, 10.262, 22.912], [2.182, 5.029, 20.792], [0.74, 6.118, 22.634], [4.266, 9.172, 19.995], [10.061, 7.443, 20.283], [1.144, 6.392, 19.607], [9.269, 0.36, 16.884], [9.756, 4.482, 20.775], [4.199, 0.511, 18.843], [0.726, 9.414, 20.369], [4.766, 3.853, 17.375], [0.738, 8.843, 22.434], [7.746, 7.598, 24.026], [9.925, 8.872, 17.113], [7.748, 8.842, 22.437], [3.171, 1.593, 11.419], [1.829, 6.181, 15.171], [4.769, 5.562, 19.379], [1.29, 1.56, 17.027], [2.635, 3.374, 17.373], [0.713, 7.786, 13.787], [6.458, 1.665, 17.182], [2.448, 5.64, 18.07], [3.493, 8.714, 18.094], [9.302, 5.252, 16.46], [0.792, 9.981, 18.418], [0.722, 4.028, 10.797], [7.152, 4.016, 15.728], [0.715, 3.808, 15.139], [9.701, 8.008, 15.398], [2.382, 1.408, 13.527], [10.403, 1.309, 14.497], [5.283, 4.961, 15.619]]}, "notes_on_the_results": {"known_limit": "Where our DFT code holds a lanthanide's 4f shell in the core, it uses pslibrary's PAW files with an added f projector. That projector was set by agreement with VASP, so a repeat in VASP isn't wholly independent. "}, "run_times": ["melt and quench of 2 cells with the learned potential PET-MAD, 64 runs (162 atoms): 3,016 to 5,166 s each on 4 vCPUs (AMD EPYC, Intel Xeon).", "r²SCAN relaxation in our DFT code, 126 runs (162 atoms): 286 to 3,027 s each on 16 vCPUs (AMD EPYC, Intel Xeon).", "HSE06 single point in our DFT code, 4 runs (162 atoms): 567 to 840 s each on 16 vCPUs (AMD EPYC)."]}